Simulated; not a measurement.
{"formula": "BaZnPb", "space_group": "P6_3/mmc", "property": "Bader charges", "method": {"name": "r²SCAN, with Bader's analysis of the density", "program": "our DFT code", "known_error": "In our tests on over 100 crystals, our DFT code's and VASP's mean charges of an element differed by 0.01 e in the median, and by about 0.3 e at most, in perchlorates, where our DFT code's match a calculation with all the electrons."}, "notes": ["A Bader charge is not an oxidation state: in a salt it's usually smaller, and in an alloy it also counts how the atoms share the space.", "Our own script averages the atoms' charges, and gives any maximum of the density on a bond between two like atoms of a non-metal or metalloid to those atoms.", "Electrons between the atoms, as in an electride, count as an atom's unless the density has a maximum there.", "The values leave out spin–orbit coupling."], "values": {"mean_charges_e": {"Ba": 1.29, "Zn": -0.17, "Pb": -1.11}, "mean_basin_volumes_Å3": {"Ba": 30.6, "Zn": 25.1, "Pb": 43.4}}, "structure": {"cell": {"a": 4.804, "c": 9.911}, "sites": [["Ba", "2a", 0, 0, 0], ["Zn", "2c", "1/3", "2/3", 0.25], ["Pb", "2d", "1/3", "2/3", 0.75]], "relaxed_in": "r²SCAN", "starting_structure": "a measured one from the Crystallography Open Database"}, "ground_state": {"method": "r²SCAN", "program": "our DFT code", "energy_above_hull_meV_per_atom": 19, "magnetic_order": "none"}, "notes_on_the_results": {"notes": ["The remaining notes are on the crystal's structure and ground state.", "Spin–orbit coupling takes the ground state's density of states at the Fermi level from 0.13 to 0.16 per eV per atom."]}, "run_times": {"this_property": ["Our DFT code, r²SCAN single point with Bader charges (6 atoms, 500 k-points): 16 s on 4 vCPUs (AMD EPYC)."]}}